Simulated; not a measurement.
{"formula": "Yb(CO3)F", "space_group": "P-62m", "property": "a calculation that gave no result", "of": {"calculation": "a core-hole calculation", "settings": {"element": "Yb"}}, "method": {"name": "a core-hole calculation in r²SCAN, for the crystal as relaxed in r²SCAN", "program": "VASP 6.6.1"}, "notes": ["The remaining notes are on the crystal's structure and ground state.", "r²SCAN binds trivalent Yb too weakly, by about 0.6 eV for each Yb atom beyond its usual error, and divalent YbCl₂ by 0.4, in our tests against measurement. It also puts Yb's filled 4f levels too high, which narrows the gap of a compound of divalent Yb or closes it.", "r²SCAN can give a metal moments that are too large, or that the real one lacks, and can choose the wrong order."], "caution": "The crystal's structure or ground state is in some doubt; see the notes after the results.", "structure": {"cell": {"a": 6.815, "c": 4.737}, "sites": [["Yb", "3f", 0.3216, 0, 0], ["C", "3g", 0.605, 0, 0.5], ["O", "3g", 0.4169, 0, 0.5], ["O", "6i", 0.6942, 0, 0.2638], ["F", "1a", 0, 0, 0], ["F", "2c", "1/3", "2/3", 0]], "relaxed_in": "r²SCAN", "starting_structure": "a guess, made by putting other elements into another crystal's structure, and relaxing or resizing it with learned potentials"}, "ground_state": {"method": "r²SCAN", "program": "our DFT code", "energy_above_hull_meV_per_atom": 0, "magnetic_order": "ferrimagnetic", "kind_of_order_is_decided_in_this_method": false}, "notes_on_the_results": {"notes": ["It was stopped before it finished.", "The remaining notes are on the crystal's structure and ground state.", "The magnetic order is undecided, since the lowest states are too close to rank with confidence.", "A distortion to a lower symmetry shifts atoms by up to 0.05 Å, which is averaged out in the structure that is given.", "With an open 4f shell on Yb, the crystal may really have a gap: in our tests r²SCAN left none in NaYbS₂, to which HSE06 gave 2.2 eV."]}, "run_times": {"this_calculation": ["VASP, r²SCAN ground state with its core levels, unfinished (36 atoms, 240 k-points, spin-polarised): 16 h on 16 vCPUs (Intel Xeon)."]}}